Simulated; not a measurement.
{"formula": "MgHf2Ir3", "space_group": "P4/mmm", "property": "electric field gradients and quadrupole couplings", "method": {"name": "r²SCAN", "program": "our DFT code", "known_error": "In our tests on 74 crystals, 83 quadrupole couplings of various elements lay typically 10% from the measured ones, and within 25% four times in five, though small ones can be far off."}, "notes": ["The gradients are for atoms at rest. Vzz is the tensor's principal value of largest size. A coupling is the size of eQVzz/h, for the isotope's tabulated quadrupole moment Q (Stone, IAEA, INDC(NDS)-0833, 2021). A site's number counts its element's sites in the structure's order. The gradients are calculated with harder PAW data than usual, which can change the gradients at elements other than Ir by about a tenth.", "Spin–orbit coupling is left out, which can move the gradients at and beside Hf and Ir. In our tests it moved some heavy elements' by next to nothing, and Bi's in Bi₂Se₃ by over half."], "caution": "Some of these results are doubtful; see the notes after them.", "values": {"sites": {"Mg": {"Vzz_1e21_V_per_m2": -0.28, "asymmetry": 0.0, "isotope": "25Mg", "quadrupole_coupling_size_MHz": 1.36, "highest_NQR_line_MHz": 0.408}, "Hf": {"Vzz_1e21_V_per_m2": 1.09, "asymmetry": 0.0, "isotope": "177Hf", "quadrupole_coupling_size_MHz": 88.6, "highest_NQR_line_MHz": 19.0}}}, "structure": {"cell": {"a": 3.133, "c": 10.169}, "sites": [["Mg", "1a", 0, 0, 0], ["Hf", "2g", 0, 0, 0.3225], ["Ir", "1d", 0.5, 0.5, 0.5], ["Ir", "2h", 0.5, 0.5, 0.1651]], "relaxed_in": "r²SCAN", "starting_structure": "a calculated one from the Alexandria database"}, "ground_state": {"method": "r²SCAN", "program": "our DFT code", "energy_above_hull_meV_per_atom": 70, "magnetic_order": "none"}, "notes_on_the_results": {"notes": ["At Ir1, a coarser mesh of k-points changes the gradient by 22%.", "By Löwdin's projections, Ir1's d orbitals hold 8.02 electrons, and dxy + dx²−y² − (dxz + dyz)/2 − dz² is −0.13, with z along the axis of Vzz; Ir2's d orbitals hold 8.21 electrons, and dxy + dx²−y² − (dxz + dyz)/2 − dz² is −0.13, with z along the axis of Vzz. These counts move charge from anions to cations, so they compare only between sites with like neighbours, and to about 0.03 electron. A positive imbalance makes Vzz more positive, but uneven p orbitals, which aren't counted, often outweigh it.", "The gradient at Ir1 and Ir2 is less sure than the known error says. In our repeats of gradients over 0.3 × 10²¹ V/m² that passed our other checks, our DFT code's and VASP's sizes differed by over a quarter at 17 of 48 sites of Ni and 12 of 44 of Ir, against 4% of all others.", "At Mg and Hf, a coarser mesh of k-points may change the gradient by up to a quarter, or by 0.04 × 10²¹ V/m² where it is small.", "The remaining notes are on the crystal's structure and ground state.", "Started from a learned potential's guess instead, DFT relaxes the crystal into another form, with space group P4/mmm and 16.67 Å³ per atom, which is 20 meV per atom lower, and which the energy above the hull doesn't count."]}, "run_times": {"this_property": ["Our DFT code, r²SCAN single point with electric field gradients (6 atoms, 3,920 k-points, 800 eV cutoff): 41 s on 16 vCPUs (AMD EPYC).", "Our DFT code, r²SCAN single point with electric field gradients (6 atoms, 1,800 k-points, 800 eV cutoff): 66 s on 4 vCPUs (AMD EPYC).", "Our DFT code, r²SCAN single point (6 atoms, 864 k-points): 20 s on 4 vCPUs (AMD EPYC).", "Together these used 17 vCPU-minutes."]}}